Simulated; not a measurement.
{"formula": "LaMg2Ni2", "space_group": "C2/m", "property": "orbital make-up of the electronic states", "method": {"name": "r²SCAN, with Löwdin's projections of the states", "program": "our DFT code", "known_error": "In our tests on 61 crystals, our DFT code and VASP agreed within 0.05 eV on a centre and 1 point on a share nine times in ten, but another choice of orbitals often changes a share by 10 to 60% of itself, and typically moves a centre by 0.1 eV, or by 0.3 for an early metal's d and 0.7 for a metal's p."}, "notes": ["Our DFT code projects the states on free atoms' orbitals, made orthogonal by Löwdin's method, and our own script averages over energy, so counts and shares are approximate.", "A shell's centre is the mean energy of the middle 80% of its filled states, over all its element's atoms, and its marks are the means around their 10% and 90% points. Its count includes its share of the bonds, so a formally empty shell has one too.", "Energies are from the Fermi level, and states are counted down to −12 eV, or −17 for La 5d. A shell may have gaps between its marks, so its centre is a mean and needn't be a level. Weight in a distant band can pull a mark far out, and the centre too.", "Densities of states are of both spins, and are converged to about 5%, except beside narrow peaks and in dips. Those at the Fermi level are averaged over about 0.1 eV, so beside a steep edge they take in its tail.", "The rest of the states lies in shells that aren't named, such as most elements' outer s, or in no orbital, as between the atoms. Most metals' empty p shells aren't projected on, so their neighbours' counts and shares take in part of that weight.", "The d shell of La is wide enough to take in part of the neighbours' states, so its weight in the filled states and at the Fermi level can be too high.", "The f shell of La is empty in the free atom, so its count is mixed in from other states, and its weight in the filled states and at the Fermi level depends much on the projection."], "structure": {"cell": {"a": 10.151, "b": 3.932, "c": 5.261, "beta": 103.89}, "sites": [["La", "2a", 0, 0, 0], ["Mg", "4i", 0.3405, 0, 0.4202], ["Ni", "4i", 0.2793, 0, 0.8978]], "relaxed_in": "r²SCAN", "starting_structure": "a calculated one from the Alexandria database"}, "values": {"filled_shells": {"La 5d": {"electrons_per_atom": 2.7, "centre_eV": -2.17, "lower_mark_eV": -4.1, "upper_mark_eV": -0.5}, "La 4f": {"electrons_per_atom": 0.2, "centre_eV": -1.54, "lower_mark_eV": -2.8, "upper_mark_eV": -0.3}, "Ni 3d": {"electrons_per_atom": 9.0, "centre_eV": -1.8, "lower_mark_eV": -2.7, "upper_mark_eV": -0.8}}, "states_at_the_fermi_level_per_eV_per_atom": 0.59, "mean_states_per_eV_per_atom_in_ranges_from_the_fermi_level": {"−1.5 to 0 eV": 1.26, "−0.3 to 0 eV": 0.57, "0 to 0.3 eV": 0.67, "0 to 1.5 eV": 0.63}, "shares_at_the_fermi_level_percent": {"Ni 3d": 35, "La 5d": 27, "La 4f": 3, "the rest": 35}, "states_at_the_fermi_level_per_eV_per_atom_of_its_element": {"La 5d": 0.78, "La 4f": 0.085, "Ni 3d": 0.51}}, "ground_state": {"method": "r²SCAN", "program": "our DFT code", "energy_above_hull_meV_per_atom": 13, "magnetic_order": "none"}, "notes_on_the_results": {"notes": ["Within 1.5 eV of the Fermi level the density of states, per eV and atom and averaged over about 0.1 eV, is highest (2.23) at −1.05 eV. It stays above half of that from −2.83 to −0.83 eV, which reaches beyond those 1.5 eV. Within 1.5 eV of the Fermi level it is lowest (0.51) at −0.40 eV."]}, "run_times": {"this_property": ["Our DFT code, r²SCAN single point with density of states (5 atoms, 700 k-points, 4,212-point k-mesh for the density of states): 29 s on 16 vCPUs (AMD EPYC)."]}}